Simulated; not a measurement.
{"formula": "Ca2Ge7O16", "space_group": "P-4b2", "property": "point defect", "of": {"defect": "interstitial O"}, "method": {"name": "HSE06 supercell at one k-point, with the atoms relaxed from where r²SCAN left them after a search in PBEsol, and corrected for its size, with r²SCAN's changes of energy in a larger supercell of 200 atoms", "program": "VASP 6.6.1, with our DFT code for the band gap and the permittivities, and pydefect 0.10.1 for the correction", "known_error": "This sort of defect wasn't checked systematically, but donors' levels deeper than 0.1 eV were 0.3 eV from measured ones on average, and anion vacancies' 0.5 eV; those tests had no larger supercell and no relaxation in the hybrid."}, "notes": ["Charges from +2 to −2 were calculated, in a supercell of 100 atoms whose images lie 9.3 Å apart. There, at one mean-value k-point, away from Γ, VASP relaxed 53 defect structures with PBEsol, and then, with r²SCAN, the best at each charge that the defect held. A relaxation stops, often at its first step in the second functional, once it is predicted to gain under 4 meV more in the first or 8 meV in the second, and that gain is counted. One that runs out of steps may have up to 50 meV left. The size correction (after Kumagai and Oba) uses a static permittivity of 9.4 to 9.6 by axis.", "Each charge's spin was chosen at a k-point that splits degenerate levels, and in PBEsol unless another came close there, so a higher one may be the true one. Only its likeliest places were calculated, so a lower one may have been missed. Only the nearest neighbours are listed, so longer bonds may be left out.", "The remaining notes are on the crystal's structure and ground state.", "The gap in r²SCAN is typically 20 to 30% too narrow, by our tests."], "caution": "Some of these results are doubtful; see the notes after them.", "values": {"host_band_gap_eV": 5.1, "stable_charges": [2, 1, 0, -2], "transition_levels": [{"charges": "+2/+1", "above_valence_band_eV": 1.0, "below_conduction_band_eV": 4.1}, {"charges": "+1/0", "above_valence_band_eV": 1.73, "below_conduction_band_eV": 3.37}, {"charges": "0/-2", "above_valence_band_eV": 3.05, "below_conduction_band_eV": 2.06}]}, "structure": {"cell": {"a": 11.372, "c": 4.651}, "sites": [["Ca", "4g", 0.1648, 0.6648, 0], ["Ge", "2d", 0, 0.5, 0.5], ["Ge", "4g", 0.3664, 0.8664, 0], ["Ge", "8i", 0.0666, 0.1875, 0.4904], ["O", "8i", 0.001, 0.3833, 0.2519], ["O", "8i", 0.0279, 0.2806, 0.7759], ["O", "8i", 0.0678, 0.8598, 0.3387], ["O", "8i", 0.1698, 0.2343, 0.2311]], "relaxed_in": "r²SCAN", "starting_structure": "a measured one from the Crystallography Open Database"}, "ground_state": {"method": "r²SCAN", "program": "our DFT code", "energy_above_hull_meV_per_atom": 2, "magnetic_order": "none"}, "notes_on_the_results": {"notes": ["VASP then relaxed the perfect cell and five of the defect's structures in HSE06, on the same lattice. The perfect cell's atoms moved by up to 0.02 Å, which gained 0.05 eV, and the defect's structures were given the same moves beforehand. The valence-band top is the perfect cell's highest level, moved by r²SCAN's step from its k-point to the true top. The gap of 5.10 eV is HSE06's by our DFT code on r²SCAN's structure, plus the 0.05 eV by which relaxing widened it at the cell's k-point.", "With r²SCAN, VASP also relaxed the states that are stable or nearly so in a larger supercell, of 200 atoms whose images lie 14.7 Å apart, and corrected them likewise. That changed their energies by +0.10 eV at +2, +0.03 eV at +1, +0.01 eV at 0, 0.00 eV at −1 and −0.10 eV at −2. HSE06 wasn't run in that cell, and its energies at those charges are given the same changes.", "As the Fermi level rises through the gap, the defect's charge goes from +2 to +1, then 0, then −2. (+2/+1) lies 1.00 eV above the valence-band top and 4.10 eV below the conduction-band bottom. (+1/0) lies 1.73 eV above the valence-band top and 3.37 eV below the conduction-band bottom. (0/−2) lies 3.05 eV above the valence-band top and 2.06 eV below the conduction-band bottom. It takes more than one electron at once (negative U), and there the charge −1 lies 0.37 eV higher.", "Counting from the valence-band top, the study from r²SCAN's energies, in HSE06's gap of 5.05 eV on r²SCAN's structure, has (+2/+1) at 0.92 eV; (+1/0) at 1.68 eV; (0/−2) at 2.90 eV.", "At a charge of −2, it has 2 Ge at 1.82 Å. At a charge of 0, it has 1 O at 1.44 Å, and one O atom has moved 0.7 Å away from it. At a charge of +1, with one unpaired electron and 74% of the atoms' spin on one O, it has 1 O at 1.34 Å. At a charge of +2, with two unpaired electrons and 95% of the atoms' spin on two O, it has 1 O at 1.21 Å, and 2 Ge atoms have moved 0.8 to 0.9 Å away from it.", "The defect's own relaxation in HSE06 gained 0.08 eV at +2, 0.07 eV at +1, 0.04 eV at 0, 0.04 eV at −1 and 0.02 eV at −2.", "The following capture's numbers are only for information, and aren't settled, since one of its two states isn't counted as stable. At a charge of −2 the defect can capture a hole from the valence-band top, which frees 2.68 eV. The atoms then move, by 3.5 amu^½ Å in mass-weighted distance, and give 1.78 eV to phonons, so the emission peaks at 0.90 eV. Of that relaxation, 0.35 eV is the correction for the cell's size, mostly for the ions' polarisation beyond it. The motion and its forces are only those within the cell. By the forces that set off that motion, the phonons' mean energy is 50 meV, and so the Huang–Rhys factor is 36. That makes the band 0.70 eV wide at half its height in the cold, and 0.81 eV at 300 K. The two states' parabolas cross 0.11 eV up, which is the classical barrier to capture without light. Any error in HSE06's gap passes into these energies. This capture is at the level (−1/−2), 2.68 eV above the valence-band top and 2.43 eV below the conduction-band bottom. That isn't among the levels above, since the state at a charge of −1 misses being stable by 0.37 eV where it comes nearest. In that state, with one unpaired electron and 82% of the atoms' spin on one O, it has 2 Ge at 1.97 to 2.04 Å and 1 O at 2.39 Å.", "In the study in r²SCAN, the last hole at a charge of +2 is bound hardly more deeply, if at all, than one that traps itself in the perfect crystal, which gains 0.89 eV with its self-interaction avoided. So it may belong or pass to the host, and that charge may not be stable. HSE06 often makes so wide a gap too narrow, by a few tenths of an eV or, in the widest, by over 2 eV, so levels may lie further from one edge or both than is given, and one just inside the true gap may be missed."]}, "run_times": {"this_property": ["Our DFT code, r²SCAN single point (50 atoms, 16 k-points): 20 s on 4 vCPUs (AMD EPYC).", "Our DFT code, HSE06 single point with band energies (50 atoms, 8 k-points, bands at 3 k-points): 2.9 min on 16 vCPUs (AMD EPYC).", "Our DFT code, r²SCAN single point with band energies (50 atoms, 32 k-points, bands at 4 k-points): 15 s on 16 vCPUs (AMD EPYC).", "Our DFT code, r²SCAN DFPT Γ-point phonons, permittivity and Born charges with their ground state (50 atoms, 16 k-points, further k-points of its own for the field's response): 3.5 min on 16 vCPUs (AMD EPYC).", "pydefect, finite-size charge corrections, 52 runs: 2 to 4 s each on 4 vCPUs, summing to 2.8 min.", "Its runs, timed or not, include those on the perfect crystal, and the semilocal search for the defect's structures."]}}